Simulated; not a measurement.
{"formula": "Ca2HfZrO6", "space_group": "P2_1/c", "property": "point defect", "of": {"defect": "Hf on Zr's site"}, "method": {"name": "r²SCAN supercell at one k-point, searched from several starting structures in PBEsol, relaxed in VASP, given its energies by single points in our DFT code, corrected for its size, and set against HSE06's band edges", "program": "VASP 6.6.1 for the supercells' structures, with our DFT code for their energies, our DFT code for the band edges and the permittivity, and pydefect 0.10.1 for the correction", "known_error": "This sort of defect wasn't checked systematically, but donors' levels deeper than 0.1 eV were 0.4 eV from measured ones on average, and anion vacancies' 0.6 eV; formation energies were 0.5 eV off for Schottky and Frenkel pairs, nearly all in halides, and a like calculation of neutral oxygen vacancies was 0.8 eV off. All those tests but the oxygen vacancies' had VASP's energies for the supercells, and not our DFT code's. The cells weren't relaxed again in our DFT code, which would usually change the energies only slightly."}, "notes": ["Charges from +2 to −2 were calculated, in a supercell of 80 atoms whose images lie 11.1 Å apart. There, at one mean-value k-point, away from Γ, VASP relaxed 17 defect structures with PBEsol, and then, with r²SCAN, the best at each charge that the defect held. A relaxation stops, often at its first step in the second functional, once it is predicted to gain under 4 meV more in the first or 8 meV in the second, and that gain is counted. One that runs out of steps may have up to 50 meV left. The size correction (after Kumagai and Oba) uses a static permittivity of 27 to 45 by axis.", "Where Hf has a partly filled d or f shell, its levels are less sure, since r²SCAN misplaces such a shell.", "O₂ is taken as no richer than at 1000 K and 1 bar, and all else is at 0 K.", "An electron that might trap itself beside it wasn't sought. This Hf has no valence electron left to give once the defect's charge is 0, so at +2 the further holes are on the host's atoms. Only the nearest neighbours are listed, so longer bonds may be left out. HSE06 often makes so wide a gap too narrow, by a few tenths of an eV or, in the widest, by over 2 eV, so levels may lie further from one edge or both than is given, and one just inside the true gap may be missed. The edges' error also passes into the formation energies of charged states, and of those with a shallow or localised carrier.", "The remaining notes are on the crystal's structure and ground state.", "The gap in r²SCAN is typically 20 to 30% too narrow, by our tests."], "caution": "Some of these results are doubtful; see the notes after them.", "values": {"host_band_gap_eV": 5.86, "stable_charges": [0], "further_charges_may_be_stable": true, "transition_levels": [], "formation_energy_with_fermi_level_at_valence_band_top_eV": {"0": 0.0}, "formation_energy_with_fermi_level_in_mid_gap_eV": 0.0, "growth_for_these_energies": {"favours_the_defect": "most", "chemical_potentials_from_elements_at_0_K_eV": {"Hf": -0.52, "Zr": -0.23}, "in_equilibrium_with": ["solid CaHfO₃ from the Materials Project", "solid CaZrO₃ from the Materials Project"]}}, "structure": {"cell": {"a": 5.567, "b": 5.753, "c": 9.737, "beta": 124.85}, "sites": [["Ca", "4e", 0.2367, 0.051, 0.7501], ["Hf", "2a", 0, 0, 0], ["Zr", "2d", 0.5, 0, 0.5], ["O", "4e", 0.1407, 0.2016, 0.4436], ["O", "4e", 0.2449, 0.6998, 0.444], ["O", "4e", 0.3549, 0.0401, 0.2489]], "relaxed_in": "r²SCAN", "starting_structure": "a calculated one from the Alexandria database"}, "ground_state": {"method": "r²SCAN", "program": "our DFT code", "energy_above_hull_meV_per_atom": 0, "magnetic_order": "none"}, "notes_on_the_results": {"notes": ["Aligned by the mean electrostatic potential, HSE06's valence-band top lies 0.73 eV below r²SCAN's, and its conduction-band bottom 0.33 eV above r²SCAN's, whose gap is 4.79 eV with the supercell's settings. These values leave out spin–orbit coupling, which narrows the ground state's gap by 0.03 eV. Unless it is said below, a deep level stays put while those edges move, so its depth changes by that edge's shift.", "The formation energies and levels are from single points in our DFT code with r²SCAN, at the same k-point, on the structures that VASP relaxed: the perfect cell's and the defect's at charges of +2 and 0, and also as the trapped hole distorts it. The elements' energies are our DFT code's too, as the chemical potentials are. The structures, the spins, the orbitals that decide which states count and the relaxation that follows a capture are VASP's. So are r²SCAN's own gap and band edges above, and the energy by which the perfect crystal traps a carrier, which therefore compares only roughly with the energies here.", "The charges' crossing (+2/0) lies 0.41 eV above the valence-band top.", "At a charge of 0, it has 6 O at 2.08 Å, where Zr had 6 O at 2.10 Å. At a charge of +2, it has 6 O at 1.96 to 2.18 Å, where Zr had 6 O at 2.10 Å, and one O atom has moved 0.9 Å off its site, and two O have formed a bond of 1.53 Å. At a charge of +1 the defect has the localised hole. 66% of its orbital is on one O, with 12% on another O nearby. The first O's 2 bonds to Hf, of 2.08 Å, lengthen by 0.12 Å, and its 3 bonds to Ca, of 2.37 to 2.84 Å, lengthen by between 0.03 and 0.11 Å.", "The following capture's numbers are only for information, and aren't settled, since the energy of one of its two charges isn't. At a charge of +1 the defect can capture an electron from the conduction-band bottom, which frees 5.26 eV. The atoms then move, by 2.9 amu^½ Å in mass-weighted distance, and give 1.11 eV to phonons, so the emission peaks at 4.14 eV. Of that relaxation, 0.38 eV is the correction for the cell's size, mostly for the ions' polarisation beyond it. The motion and its forces are only those within the cell. By the forces that set off that motion, the phonons' mean energy is 51 meV, and so the Huang–Rhys factor is 22. That makes the band 0.56 eV wide at half its height in the cold, and 0.65 eV at 300 K. The two states' parabolas cross 3.9 eV up, which is the classical barrier to capture without light. Any error in HSE06's gap passes into these energies.", "A hole traps itself beside it by 0.64 eV, and in the perfect crystal by 0.66 eV, both by VASP, so the defect hardly binds it, and the energy and levels at a charge of +1 aren't counted. Whether a charge more positive than 0 is stable isn't known, since that turns on an energy that this method can't give.", "These numbers aren't settled, and are only for information. With the Fermi level at the valence-band top, the formation energy came out at −0.82 eV at a charge of +2 and −0.59 eV at +1. A localised carrier's energy is from an orbital of the distorted cell without it, and moves with its band edge from r²SCAN to HSE06. Counted from the valence-band top, the runs put the level (+2/+1) at 0.22 eV and the level (+1/0) at 0.60 eV."]}, "run_times": {"this_property": ["Our DFT code, r²SCAN single point (20 atoms, 36 k-points): 16 s on 4 vCPUs (Intel Xeon).", "Our DFT code, HSE06 single point with band energies (20 atoms, 24 k-points, bands at 3 k-points): 71 s on 16 vCPUs (AMD EPYC).", "Our DFT code, r²SCAN single point with band energies (20 atoms, 72 k-points, bands at 4 k-points): 28 s on 4 vCPUs (Intel Xeon).", "Our DFT code, r²SCAN DFPT Γ-point phonons, permittivity and Born charges with their ground state (20 atoms, 36 k-points, further k-points of its own for the field's response): 61 s on 16 vCPUs (AMD EPYC).", "pydefect, finite-size charge corrections, 19 runs: 2 to 3 s each on 4 vCPUs (AMD EPYC), summing to 48 s.", "Our DFT code, r²SCAN single point, 4 runs (80 atoms, 1 k-point): from 23 s to 2.5 min on 4 vCPUs (Intel Xeon), summing to 4.5 min.", "Our DFT code, r²SCAN single point with band energies (20 atoms, 72 k-points, bands at 14 k-points): 27 s on 4 vCPUs (Intel Xeon).", "Its runs, timed or not, include those on the perfect crystal, and any on an element, but not those behind its hull of competing phases."]}}